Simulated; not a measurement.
{"formula": "C14H12N2O10Pd", "space_group": "P-1", "property": "electric field gradients and quadrupole couplings", "method": {"name": "r²SCAN+rVV10", "program": "dft", "known_error": "In our tests on 74 crystals, 83 quadrupole couplings of various elements lay typically 10% from the measured ones, and within 25% four times in five, though small ones can be far off."}, "notes": ["The gradients are for atoms at rest. Vzz is the tensor's principal value of largest size. A coupling is the size of eQVzz/h, for the isotope's tabulated quadrupole moment Q (Stone, IAEA, INDC(NDS)-0833, 2021). A site's number counts its element's sites in the structure's order.", "Our tests had no ²H, and no ¹⁴N in a molecule. Where water or a CH₃, NH₃ or NH₄ group turns, a measured coupling is an average, and can be far smaller.", "The remaining notes are on the crystal's structure and ground state.", "In a crystal of molecules, the gap in r²SCAN+rVV10 was typically 35 to 45% narrower than by G₀W₀ in our tests."], "caution": "Some of these results are doubtful; see the notes after them.", "structure": {"cell": {"a": 7.748, "b": 9.933, "c": 10.273, "alpha": 85.59, "beta": 88.25, "gamma": 74.06}, "sites": [["N", "2i", 0.0409, 0.4749, 0.1987], ["N", "2i", 0.1704, 0.11, 0.4191], ["H", "2i", 0.019, 0.8177, -0.0112], ["H", "2i", 0.0911, 0.0371, 0.736], ["H", "2i", 0.2341, 0.2037, 0.858], ["H", "2i", 0.2663, 0.9633, 0.0802], ["H", "2i", 0.2862, 0.605, 0.9741], ["H", "2i", 0.2942, 0.5653, 0.3645], ["H", "2i", 0.3417, 0.822, 0.6936], ["H", "2i", 0.3896, 0.9734, 0.8957], ["H", "2i", 0.4072, 0.8218, 0.9571], ["H", "2i", 0.3663, 0.4337, 0.4623], ["H", "2i", 0.4447, 0.5238, 0.6841], ["H", "2i", 0.4638, 0.7944, 0.4643], ["Pd", "2i", 0.0986, 0.2905, 0.3071], ["C", "2i", 0.0256, 0.7212, 0.048], ["C", "2i", 0.0497, 0.7446, 0.4463], ["C", "2i", 0.1025, 0.4146, 0.794], ["C", "2i", 0.0997, 0.1247, 0.5408], ["C", "2i", 0.1141, 0.2892, 0.8679], ["C", "2i", 0.1553, 0.0222, 0.6411], ["C", "2i", 0.1765, 0.4842, 0.1156], ["C", "2i", 0.1736, 0.6053, 0.0391], ["C", "2i", 0.2557, 0.4287, 0.7057], ["C", "2i", 0.2918, 0.9026, 0.6162], ["C", "2i", 0.2932, 0.9913, 0.3924], ["C", "2i", 0.3231, 0.3511, 0.1071], ["C", "2i", 0.3512, 0.9666, 0.2533], ["C", "2i", 0.361, 0.8869, 0.4904], ["O", "2i", 0.0832, 0.6595, 0.5495], ["O", "2i", 0.1394, 0.725, 0.3449], ["O", "2i", 0.2175, 0.989, 0.1732], ["O", "2i", 0.2991, 0.3553, 0.6133], ["O", "2i", 0.3022, 0.2446, 0.1798], ["O", "2i", 0.323, 0.9174, 0.9474], ["O", "2i", 0.3324, 0.5204, 0.7417], ["O", "2i", 0.3823, 0.4717, 0.3735], ["O", "2i", 0.4507, 0.3435, 0.0308], ["O", "2i", 0.4899, 0.0767, 0.7754]], "relaxed_in": "r²SCAN+rVV10", "starting_structure": "a measured one from the Crystallography Open Database"}, "values": {"sites": {"N1": {"Vzz_1e21_V_per_m2": -4.25, "asymmetry": 0.13, "Vzz_axis": "at 60° to its shortest bond (to C)", "isotope": "14N", "quadrupole_coupling_size_MHz": 2.1, "highest_NQR_line_MHz": 1.64}, "N2": {"Vzz_1e21_V_per_m2": -4.54, "asymmetry": 0.14, "Vzz_axis": "at 61° to its shortest bond (to C)", "isotope": "14N", "quadrupole_coupling_size_MHz": 2.24, "highest_NQR_line_MHz": 1.76}, "H1": {"Vzz_1e21_V_per_m2": 2.81, "asymmetry": 0.04, "isotope": "2H", "quadrupole_coupling_size_MHz": 0.194, "highest_NQR_line_MHz": 0.148}, "H2": {"Vzz_1e21_V_per_m2": 2.82, "asymmetry": 0.03, "isotope": "2H", "quadrupole_coupling_size_MHz": 0.195, "highest_NQR_line_MHz": 0.148}, "H3": {"Vzz_1e21_V_per_m2": 2.8, "asymmetry": 0.06, "isotope": "2H", "quadrupole_coupling_size_MHz": 0.193, "highest_NQR_line_MHz": 0.148}, "H4": {"Vzz_1e21_V_per_m2": 1.6, "asymmetry": 0.13, "isotope": "2H", "quadrupole_coupling_size_MHz": 0.111, "highest_NQR_line_MHz": 0.087}, "H5": {"Vzz_1e21_V_per_m2": 2.74, "asymmetry": 0.05, "isotope": "2H", "quadrupole_coupling_size_MHz": 0.189, "highest_NQR_line_MHz": 0.145}, "H6": {"Vzz_1e21_V_per_m2": 3.03, "asymmetry": 0.14, "isotope": "2H", "quadrupole_coupling_size_MHz": 0.209, "highest_NQR_line_MHz": 0.164}, "H7": {"Vzz_1e21_V_per_m2": 2.82, "asymmetry": 0.04, "isotope": "2H", "quadrupole_coupling_size_MHz": 0.195, "highest_NQR_line_MHz": 0.148}, "H8": {"Vzz_1e21_V_per_m2": 3.66, "asymmetry": 0.11, "isotope": "2H", "quadrupole_coupling_size_MHz": 0.253, "highest_NQR_line_MHz": 0.197}, "H9": {"Vzz_1e21_V_per_m2": 2.94, "asymmetry": 0.14, "isotope": "2H", "quadrupole_coupling_size_MHz": 0.203, "highest_NQR_line_MHz": 0.16}, "H10": {"Vzz_1e21_V_per_m2": 3.58, "asymmetry": 0.12, "isotope": "2H", "quadrupole_coupling_size_MHz": 0.247, "highest_NQR_line_MHz": 0.193}, "H11": {"Vzz_1e21_V_per_m2": 1.56, "asymmetry": 0.11, "isotope": "2H", "quadrupole_coupling_size_MHz": 0.108, "highest_NQR_line_MHz": 0.084}, "H12": {"Vzz_1e21_V_per_m2": 2.73, "asymmetry": 0.06, "isotope": "2H", "quadrupole_coupling_size_MHz": 0.189, "highest_NQR_line_MHz": 0.144}, "Pd": {"Vzz_1e21_V_per_m2": null}, "C1": {"Vzz_1e21_V_per_m2": 3.93, "asymmetry": 0.02}, "C2": {"Vzz_1e21_V_per_m2": 3.22, "asymmetry": 0.5}, "C3": {"Vzz_1e21_V_per_m2": -2.32, "asymmetry": 0.9}, "C4": {"Vzz_1e21_V_per_m2": -2.46, "asymmetry": 0.68}, "C5": {"Vzz_1e21_V_per_m2": 3.24, "asymmetry": 0.29}, "C6": {"Vzz_1e21_V_per_m2": 3.62, "asymmetry": 0.17}, "C7": {"Vzz_1e21_V_per_m2": -2.47, "asymmetry": 0.64}, "C8": {"Vzz_1e21_V_per_m2": 3.8, "asymmetry": 0.26}, "C9": {"Vzz_1e21_V_per_m2": 3.51, "asymmetry": 0.56}, "C10": {"Vzz_1e21_V_per_m2": 3.98, "asymmetry": 0.05}, "C11": {"Vzz_1e21_V_per_m2": -2.31, "asymmetry": 0.87}, "C12": {"Vzz_1e21_V_per_m2": 3.28, "asymmetry": 0.52}, "C13": {"Vzz_1e21_V_per_m2": 3.51, "asymmetry": 0.58}, "C14": {"Vzz_1e21_V_per_m2": 3.44, "asymmetry": 0.29}, "O1": {"Vzz_1e21_V_per_m2": 10.9, "asymmetry": 0.37, "isotope": "17O", "quadrupole_coupling_size_MHz": 6.72, "highest_NQR_line_MHz": 1.97}, "O2": {"Vzz_1e21_V_per_m2": -12.3, "asymmetry": 0.38, "isotope": "17O", "quadrupole_coupling_size_MHz": 7.61, "highest_NQR_line_MHz": 2.22}, "O3": {"Vzz_1e21_V_per_m2": 12.0, "asymmetry": 0.06, "isotope": "17O", "quadrupole_coupling_size_MHz": 7.4, "highest_NQR_line_MHz": 2.22}, "O4": {"Vzz_1e21_V_per_m2": -13.6, "asymmetry": 0.23, "isotope": "17O", "quadrupole_coupling_size_MHz": 8.45, "highest_NQR_line_MHz": 2.51}, "O5": {"Vzz_1e21_V_per_m2": 10.9, "asymmetry": 0.27, "isotope": "17O", "quadrupole_coupling_size_MHz": 6.72, "highest_NQR_line_MHz": 1.99}, "O6": {"Vzz_1e21_V_per_m2": -12.6, "asymmetry": 0.8, "isotope": "17O", "quadrupole_coupling_size_MHz": 7.8, "highest_NQR_line_MHz": 2.13}, "O7": {"Vzz_1e21_V_per_m2": 11.8, "asymmetry": 0.09, "isotope": "17O", "quadrupole_coupling_size_MHz": 7.33, "highest_NQR_line_MHz": 2.2}, "O8": {"Vzz_1e21_V_per_m2": -13.1, "asymmetry": 0.74, "isotope": "17O", "quadrupole_coupling_size_MHz": 8.08, "highest_NQR_line_MHz": 2.23}, "O9": {"Vzz_1e21_V_per_m2": -12.5, "asymmetry": 0.35, "isotope": "17O", "quadrupole_coupling_size_MHz": 7.74, "highest_NQR_line_MHz": 2.27}, "O10": {"Vzz_1e21_V_per_m2": -14.6, "asymmetry": 0.17, "isotope": "17O", "quadrupole_coupling_size_MHz": 9.01, "highest_NQR_line_MHz": 2.69}}}, "ground_state": {"method": "r²SCAN+rVV10", "program": "dft", "energy_above_hull_meV_per_atom": 185, "magnetic_order": "none"}, "notes_on_the_results": {"notes": ["In 10²¹ V/m², Vzz comes out as −11.8 (asymmetry 0.65) at Pd. That isn't given as a value, since it's what is left of large parts that cancel, on which our codes have disagreed.", "By Löwdin's projections, N1's p orbital along the axis of Vzz holds 1.46 electrons, and the two across it 1.22 each on average; N2's p orbital along the axis of Vzz holds 1.46 electrons, and the two across it 1.22 each on average. These counts move charge from anions to cations, so they compare only between sites with like neighbours, and to about 0.03 electron. In our tests such counts followed large changes of a gradient, but not always those of about 10%.", "Where the asymmetry is near 1, Vzz's sign and axis say little."]}, "run_times": {"this_property": ["r²SCAN+rVV10 single point with electric field gradients (78 atoms, 60 k-points): 73 s on 16 vCPUs (Intel Xeon).", "r²SCAN+rVV10 single point (78 atoms, 60 k-points): 93 s on 16 vCPUs (Intel Xeon).", "Together these used 44 vCPU-minutes."]}}